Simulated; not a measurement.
{"property": "core-level binding energies and their shifts (XPS)", "surface": "β-Si₃N₄(0001) with 6.0 OH and 6.0 NH per nm²", "species": "What this step leaves on the surface.", "step": "First ligand exchange, on β-Si₃N₄(0001) with 6.0 OH and 6.0 NH per nm²: Hf(NMe₂)₄ binds at O–H and loses NMe₂ as HNMe₂", "equation": "O–H* + Hf(NMe₂)₄ → O–Hf(NMe₂)₃* + HNMe₂", "notation": "A star marks what is bound to the surface. NMe₂ is dimethylamido.", "molecules": ["Hf(NMe₂)₄, tetrakis(dimethylamido)hafnium (TDMAH)", "HNMe₂, dimethylamine"], "structure_from": "r²SCAN+rVV10 in our DFT code relaxed it, after a search with a learned potential. In that functional the step's energy is -1.56 eV, where a negative one is downhill. That doesn't show that the step occurs, and the product may have lower forms.", "series": ["Core levels after a step on several surfaces: Hf(NMe₂)₄ binds at X–H and loses NMe₂ as HNMe₂, changing the surface", "Core levels after a step on β-Si₃N₄(0001) with 6.0 OH and 6.0 NH per nm²: M(NMe₂)₄ binds at O–H and loses NMe₂ as HNMe₂, changing the central atom M", "Core levels after a step on β-Si₃N₄(0001) with 6.0 OH and 6.0 NH per nm²: HfL₄ binds at O–H and loses L as HL, changing the ligand L"], "slab": "The slab was cut from the bulk crystal, with five atomic planes. Its lowest layers are held at the bulk's places, and their cut bonds are capped with H. Its top was annealed with the learned potential PET-MAD-S 1.6, and r²SCAN+rVV10 then chose among several forms. Here its cell has 45 Si, 63 N, 9 O, 53 H, Hf and 6 C in all, on 1.50 nm², which makes 0.67 of the added species per nm². The crystal's own narrow channels run straight through the slab, to its held back. Its lowest empty level lies at its back. The clean face is metastable, as a rearranged form of a slab of 150 atoms lies about 5.2 eV lower in r²SCAN+rVV10.", "definition": "A binding energy is the energy that takes one electron out of that atom's core shell, with the other electrons relaxed and the nuclei held, as in the main line of an X-ray photoelectron spectrum (XPS). It counts from the clean face's vacuum level, with the substrate's own lines held where they are on the clean face, as spectra are aligned in practice. A measured spectrum counts from the sample's Fermi level, and so lies several eV lower, so it's the distances between the lines here, the substrate's included, that compare with one. A shift is this line less the other, so that a positive one is a higher binding energy. Its initial-state part is the change in the depth of the shell's Kohn–Sham level without a hole, and its final-state part is the rest, which is negative where the hole is better screened. Satellites, multiplets and vibrations are left out.", "method": "Plane-wave PAW DFT in VASP 6.6.1, in r²SCAN, HSE06 and PBEsol, all on that one structure, with a cutoff of 450 eV, real-space projectors, Gaussian smearing of 0.05 eV, the Γ point, and the Coulomb kernel cut off across the vacuum. The PAW files are Si_GW, N_GW, O, H, Hf_sv_GW and C. Each energy is the difference of two self-consistent total energies, with and without the hole (ΔSCF). The hole is spherical and has no spin, and the rest of the core is frozen. The runs have no spin. The electron leaves the slab. Our own classical correction turns the thin slab, with a hole in every cell, into a thick solid with one hole. It treats the hole as a charge in a layered dielectric (after Komsa and Pasquarello, Phys. Rev. Lett. 110, 095505, 2013), whose permittivity is the slab's own answer to a field in r²SCAN. With a hole the bands' fillings are held, with few or no empty bands, so VASP's warnings of too few bands and of their order are expected. The energy is minimised until a step gains under 3 meV, or for at most 16 steps (twice, if those still gain over 30), in PBEsol from the ground state's orbitals, and then in each other functional from the last one's. That aims at the state which grows out of the ground state, though where the hole pulls an empty level down, electrons can drift into it. Charges are Bader's, from critic2, and count the hole's own. They're only a rough guide to a shift, since a hole makes its atom's basin swell, and the border between two atoms of one element moves easily. So a species' gain of Bader electrons overstates what the hole draws from the slab, most of all where its atom is bonded to the surface. A bond here is a distance within about 0.4 Å of the sum of two covalent radii.", "scale": "The calculation gives only differences, so each functional is made to match one measured line of each element, which no shift depends on: Hf 4f7/2 at 14.2 eV from the Fermi level in hafnium (as given by the X-Ray Data Booklet), with HSE06 made to match r²SCAN on HfCl4 gas instead; N 1s at 405.52 eV in NH3 gas (as given by Jana and Herbert, 2023); C 1s at 290.84 eV in CH4 gas (as given by Wang and Chong, 2025); O 1s at 539.9 eV in H2O gas (as given by Ozaki et al., 2016); Si 2p3/2 at 107.1 eV in SiH4 gas (our estimate from the 107.3 eV that Ozaki et al., 2016 give for Si 2p, which we take for the doublet's centre). ", "known_errors": "Our lab check was on OH, water and small molecules on oxides, half of them on TiO₂. r²SCAN missed 14 measured shifts between two lines of one element in one sample by 0.30 eV on average, or 11% of their mean size (HSE06 by 0.31 eV and PBEsol by 0.29 eV), and by 1.1 at most, and had the right sign in 14 of the 14 of 0.2 eV or more. It missed 4 distances between lines of unlike elements by 0.34 eV on average, or 0.16% (HSE06 by 0.26 eV and PBEsol by 0.53 eV), and by 0.5 at most. That met our own marks. It had no case like this one, with such a species on this sort of substrate, so these values' errors may be larger. A transition metal's own line in a compound is less sure: r²SCAN missed 6 measured shifts of Ti, Cr, Fe and Co between gases by 0.45 eV on average, or 18% (HSE06 by 0.30 eV). The scale of Hf is set in a metallic crystal, and carries over to other materials less well. On such scales r²SCAN's binding energies of gases were off from measurements by -0.1 to +0.1 eV for Sn, -1.2 to -0.3 eV for Ti, -1.1 to -0.3 eV for Cr, +0.3 to +0.4 eV for Fe and +0.2 to +0.9 eV for Co (at most 0.3%), and no other element was tested. A distance between such a line and another element's has that error too, and shifts between like compounds should be surer. On the molecules by which we chose the PAW files, r²SCAN's shifts differed on average from those of all-electron PySCF, whose whole core relaxes, by 0.04 eV for Hf (2%; 3 molecules; 0.25 eV in the final-state part alone), 0.04 eV for N (1%; 8 molecules; 0.02 eV in the final-state part alone), 0.05 eV for C (1%; 10 molecules; 0.03 eV in the final-state part alone), 0.03 eV for O (2%; 8 molecules; 0.05 eV in the final-state part alone) and 0.18 eV for Si (7%; 6 molecules; 0.11 eV in the final-state part alone). In tests on a few insulators and semiconductors, a line moved by 0.03 eV on average and 0.16 at most with the holes twice as far apart, at the same coverage (21 holes, in PBEsol); by 0.03 eV on average and 0.10 at most with a thicker slab (9 holes, in PBEsol); by 0.01 eV on average and 0.08 at most with a finer k-mesh (15 holes, in PBEsol); by 0.03 eV on average and 0.13 at most with a cutoff of 600 eV and exact projectors (9 holes, in r²SCAN). Between our thin slabs of one compound, the distance of the substrate's own lines from each other varies by up to about 0.4 eV (0.7 in SrTiO₃). No shift of a surface species from a free molecule was checked against measurements, and such a one also has the error of the face's vacuum level. The lines are for this coverage, and include the field of the species in the other cells. In three PBEsol tests outside metals, a quarter of the coverage moved a line by 0.14 to 0.37 eV, or 14 to 27% of the species' change to the vacuum level. A line also depends on its structure: bonds 0.02 Å shorter moved one molecule's Hf 4f by 0.22 eV.", "substrate": {"about": "Its own lines are of a hole on one atom near the clean slab's middle, which is only 4 Å under its outermost atoms, moved by their initial-state shifts to the mean of that element's atoms there.", "binding_energy_eV": {"Si 2p3/2": {"r²SCAN": 107.09, "HSE06": 107.14, "PBEsol": 106.93}, "N 1s": {"r²SCAN": 402.82, "HSE06": 402.9, "PBEsol": 402.92}}, "standard_deviation_of_those_atoms'_levels_in_r²SCAN_eV": {"Si": 0.03, "N": 0.1}, "electronic_permittivity_in_the_slab's_middle_in_r²SCAN": 4.0, "change_of_the_vacuum_level_from_the_clean_face's_in_r²SCAN_eV": -0.65}, "lines": [{"line": "Hf 4f7/2", "atom": "Hf1", "which_is": "Hf in C6H18HfN3, bonded to 3 N, and to O of the surface", "atoms_like_it_with_itself": 1, "bond_lengths_ang": {"N": [2.01, 2.01, 2.01], "surface O": [2.03]}, "height_over_the_clean_face's_outermost_heavy_atom_ang": 2.0, "binding_energy_eV": {"r²SCAN": 20.8, "HSE06": 20.79, "PBEsol": 20.5}, "shifts": [{"from": "free Hf(NMe2)4's Hf bonded to 4 N", "eV": {"r²SCAN": 0.61, "HSE06": 0.61, "PBEsol": 0.58}, "initial-state_part_in_r²SCAN_eV": 1.24, "final-state_part_in_r²SCAN_eV": -0.63}], "in_r²SCAN": {"bader_charge_without_and_with_the_hole_e": [2.35, 2.37], "species'_gain_of_bader_electrons_with_the_hole": 0.17, "correction_for_the_hole's_images_already_included_eV": 2.48}}, {"line": "N 1s", "atom": "N2", "which_is": "N in C6H18HfN3, bonded to 2 C and Hf", "atoms_like_it_with_itself": 3, "bond_lengths_ang": {"C": [1.44, 1.46], "Hf": [2.01]}, "height_over_the_clean_face's_outermost_heavy_atom_ang": 2.8, "binding_energy_eV": {"r²SCAN": 403.29, "HSE06": 403.33, "PBEsol": 403.44}, "shifts": [{"from": "the substrate's own line", "eV": {"r²SCAN": 0.46, "HSE06": 0.43, "PBEsol": 0.52}, "initial-state_part_in_r²SCAN_eV": 0.0, "final-state_part_in_r²SCAN_eV": 0.46}, {"from": "free Hf(NMe2)4's N bonded to 2 C and Hf", "eV": {"r²SCAN": 0.33, "HSE06": 0.33, "PBEsol": 0.31}, "initial-state_part_in_r²SCAN_eV": 1.06, "final-state_part_in_r²SCAN_eV": -0.73}], "in_r²SCAN": {"bader_charge_without_and_with_the_hole_e": [-1.31, -1.2], "species'_gain_of_bader_electrons_with_the_hole": 0.1, "range_of_the_like_atoms'_initial-state_shifts_from_this_one_eV": [-0.02, 0.05], "correction_for_the_hole's_images_already_included_eV": 2.51}}, {"line": "C 1s", "atom": "C3", "which_is": "C in C6H18HfN3, bonded to 3 H and N", "atoms_like_it_with_itself": 6, "bond_lengths_ang": {"H": [1.09, 1.1, 1.1], "N": [1.44]}, "height_over_the_clean_face's_outermost_heavy_atom_ang": 3.6, "binding_energy_eV": {"r²SCAN": 291.05, "HSE06": 291.07, "PBEsol": 291.01}, "shifts": [{"from": "free Hf(NMe2)4's C bonded to 3 H and N (the mean of 8 such atoms, at 290.92 eV in r²SCAN, which lie from 290.85 to 290.98)", "eV": {"r²SCAN": 0.13, "HSE06": 0.13, "PBEsol": 0.12}, "initial-state_part_in_r²SCAN_eV": 0.75, "final-state_part_in_r²SCAN_eV": -0.62}], "in_r²SCAN": {"bader_charge_without_and_with_the_hole_e": [0.43, -0.74], "species'_gain_of_bader_electrons_with_the_hole": 0.07, "range_of_the_like_atoms'_initial-state_shifts_from_this_one_eV": [-0.11, 0.24], "correction_for_the_hole's_images_already_included_eV": 2.6}}, {"line": "O 1s", "atom": "O4", "which_is": "surface O bonded to Si, and to Hf of the species", "atoms_like_it_with_itself": 1, "bond_lengths_ang": {"Si": [1.61], "species Hf": [2.03]}, "hydrogen_bonds": ["accepted from N, 2.18 Å from the H"], "height_over_the_clean_face's_outermost_heavy_atom_ang": 0.0, "binding_energy_eV": {"r²SCAN": 536.32, "HSE06": 536.32, "PBEsol": 536.38}, "in_r²SCAN": {"bader_charge_without_and_with_the_hole_e": [-1.52, -0.88], "correction_for_the_hole's_images_already_included_eV": 2.23}}], "agreement_of_the_functionals": {"shifts_whose_sign_they_agree_on": 4, "shifts_whose_sign_they_disagree_on": 0, "their_mean_span": "0.04 eV, or 10% of the shifts' mean size"}, "clean_face's_top_atoms'_binding_energies_in_r²SCAN_eV": ["O bonded to H and Si, 0.0 Å deep: 537.84", "N bonded to H and 2 Si, 1.4 Å deep: 403.61", "N bonded to 3 Si, 1.2 Å deep: 402.98", "N bonded to 3 Si, 2.8 Å deep: 403.04"], "structure": {"about": "In Å, with z along the outward normal. The atoms with lines are numbered, and the rest of the species and the slab's nearest atoms follow.", "cell_ang": [[13.158, 0.0, 0.0], [-6.579, 11.395, 0.0], [0.0, 0.0, 23.0]], "atoms": ["Hf1 0.00 0.00 0.00", "N2 -1.09 -1.50 0.78", "C3 -0.82 -2.71 1.53", "O4 0.02 -0.13 -2.02", "C 2.45 -1.45 0.46", "N 1.90 -0.12 0.65", "C 2.86 0.79 1.23", "H 3.34 -1.44 -0.18", "H 2.72 -1.92 1.41", "H 1.72 -2.11 -0.03", "H 3.21 0.43 2.21", "H 2.42 1.78 1.38", "H 3.74 0.91 0.59", "C -2.50 -1.33 0.48", "H 0.24 -2.80 1.75", "H -1.14 -3.60 0.96", "H -1.37 -2.71 2.48", "H -2.68 -0.43 -0.13", "H -2.90 -2.18 -0.09", "H -3.10 -1.22 1.40", "C -1.96 2.27 1.17", "N -0.78 1.80 0.47", "C 0.12 2.88 0.10", "H -2.61 1.43 1.43", "H -1.69 2.79 2.09", "H -2.53 2.97 0.55", "H 0.99 2.51 -0.46", "H -0.39 3.62 -0.54", "H 0.51 3.41 0.97", "Si -0.43 -0.99 -3.30", "H -1.37 1.40 -2.73", "H 1.63 1.26 -2.55", "H 4.12 -0.80 -2.14", "H -0.21 4.37 -2.71", "H 1.66 -3.09 -2.19", "O -2.30 3.93 -2.03", "O -4.16 0.10 -2.04", "O -2.27 -3.67 -2.04", "O 2.45 3.93 -2.00", "O 4.33 0.15 -2.04", "O 2.41 -3.71 -2.05", "H -2.46 2.98 -2.14", "N -2.14 -1.24 -3.21", "H 1.71 4.55 -2.10", "N 0.07 -0.24 -4.79", "N 0.24 -2.58 -3.36", "N 2.12 1.14 -3.43", "N -2.15 1.50 -3.38", "H -0.25 -3.21 -2.73", "N 0.24 5.00 -3.38", "H -4.90 0.73 -2.15", "Si 1.09 1.16 -4.78", "H -2.44 -4.62 -2.15"]}, "run_times": ["the ground state of a slab in VASP, in PBEsol and then r²SCAN and then HSE06, with its answer to a field (177 atoms): 1,942 s on 16 vCPUs (AMD EPYC).", "a core hole of a slab in VASP, in PBEsol and then r²SCAN and then HSE06, 4 runs (177 atoms): 1,266 to 1,477 s each on 16 vCPUs (AMD EPYC, Intel Xeon)."]}